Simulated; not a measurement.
{"formula": "Sr2TaN3", "space_group": "C2/c", "property": "band gap", "method": {"name": "HSE06, without phonons or spin–orbit coupling, but for the values that name the coupling", "program": "dft", "known_error": "In our tests on 150 semiconductors to which it gave 1 to 4 eV, HSE06 missed the measured gap by 0.3 eV on average, and was up to about 1 eV too narrow in ionic ones."}, "notes": ["HSE06's band edges were sought on its k-mesh, at points where the ground state's bands lie at or near their edges, and where its own levels pointed to a narrower gap. So a place that symmetry doesn't fix is usually taken from those bands, and is only rough.", "The change that spin–orbit coupling makes to the gap is from HSE06 made self-consistent with it.", "Coordinates of k are in the reciprocal axes of the conventional cell."], "structure": {"cell": {"a": 6.014, "b": 11.275, "c": 12.593, "beta": 92.23}, "sites": [["Sr", "8f", 0.231, 0.116, 0.4234], ["Sr", "8f", 0.2445, 0.2013, 0.8594], ["Ta", "8f", 0.2347, 0.4982, 0.3364], ["N", "4e", 0, 0.5822, 0.25], ["N", "4e", 0, 0.9998, 0.25], ["N", "8f", 0.1714, 0.3373, 0.3745], ["N", "8f", 0.2117, 0.0934, 0.0411]], "relaxed_in": "r²SCAN", "starting_structure": "a measured one from the Crystallography Open Database"}, "values": {"band_gap_eV": 3.52, "gap_type": "indirect", "valence_top_at": "near k = (0.07, 1, 0.1)", "conduction_bottom_at": "Γ", "least_direct_gap_eV": 3.56, "least_direct_gap_at": "near k = (0, 0.76, 0)", "band_gap_with_spin_orbit_eV": 3.51, "least_direct_gap_with_spin_orbit_eV": 3.55}, "ground_state": {"method": "r²SCAN", "program": "dft", "energy_above_hull_meV_per_atom": 0, "band_gap_eV": 2.9, "band_gap_with_spin_orbit_eV": 2.89, "magnetic_order": "none"}, "notes_on_the_results": {"notes": ["The remaining notes are on the crystal's structure and ground state.", "An estimate puts this formula's other structure higher. It rests on a stored DFT result in the DFT code's r²SCAN+rVV10, shifted by a fit to the scale of the DFT code's r²SCAN. Only the shift depends on a structure that a learned potential relaxed."]}, "run_times": {"this_property": ["HSE06 single point with band energies, 2 runs (24 atoms): 71 s (12 k-points, bands at 3 k-points) and 2.8 min (24 k-points, bands at 6 k-points) on 16 vCPUs (AMD EPYC).", "HSE06+SOC single point with band energies (24 atoms, 12 k-points, bands at 3 k-points): 4.1 min on 32 vCPUs (AMD EPYC).", "Together these used 3.3 vCPU-hours."]}}